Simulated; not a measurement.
{"formula": "Pb3SnTe4", "space_group": "Pm-3m", "property": "core-level shift in X-ray photoemission", "of": {"line": "Te 3d", "reference": "NiTe₂, in space group 164"}, "method": {"name": "r²SCAN without spin–orbit coupling, with a core electron taken out of one atom in a supercell of 32 atoms, and the valence electrons relaxed (ΔSCF). Our own script subtracts the reference crystal's result", "program": "VASP 6.6.1, with our DFT code and pydefect 0.10.1 for a charged supercell's images", "known_error": "In our tests on 31 lines of mostly covalent crystals with a gap and no oxygen or halogen, it missed the measured shifts by 0.3 eV on average, usually too high, and by about 0.9 in diamond, AlN and ZnS, while in ionic oxides most shifts were about 1 eV too high."}, "notes": ["The hole leaves the supercell charged. The screening part includes a correction of +0.07 eV for its periodic images, with the electrons' permittivity of 28.7 that our DFT code gives in r²SCAN.", "Counted from the valence band's top, as the known error's measurements of such crystals are too, a shift tells as much of that top as of the atom's charge. Counted from the Fermi level, as most spectra are, the line would lie higher by up to that top's real distance from the conduction band. The top is r²SCAN's, whose error differs between kinds of state, so a small shift between two crystals with unlike tops may be the functional's.", "If the valence band's top is mainly of the p states of Te, spin–orbit coupling would raise it, and the shift with it, by tenths of an eV.", "The sites of Te are numbered as the structure lists them, and a value without a site is the mean over its atoms.", "A positive shift is a higher binding energy than the reference's. The initial-state part is from the level's depth in the ground state, and the screening part is positive where the hole is screened less well than in the reference. Satellites, vibrations and surfaces are left out.", "The level's depth is from the crystal's own cell, and the screening part from two runs of the supercell with the same settings, with the hole and without. There the hole's atom is a species of its own, and the others may have softer PAW files.", "The reference was calculated at its measured structure.", "The remaining notes are on the crystal's structure and ground state.", "Without spin–orbit coupling, the gap in r²SCAN+rVV10 of a compound of Pb, Bi or Po can be far wider than the real one, as it is in PbTe and Bi₂Te₃.", "With spin–orbit coupling a gap in r²SCAN+rVV10 is usually too narrow, so it needn't be nearer the real one than the gap without."], "structure": {"cell": {"a": 6.454}, "sites": [["Pb", "3c", 0, 0.5, 0.5], ["Sn", "1a", 0, 0, 0], ["Te", "1b", 0.5, 0.5, 0.5], ["Te", "3d", 0.5, 0, 0]], "relaxed_in": "r²SCAN+rVV10", "starting_structure": "an ordered model of a disordered alloy, made by putting other elements into a structure from the Materials Project or the Crystallography Open Database and relaxing it with the learned potential PET-OMat"}, "values": {"binding_energy_from_the_valence_band_top_eV": 572.61, "binding_energy_shift_eV": -0.01, "initial_state_part_eV": -0.48, "screening_part_eV": 0.46, "binding_energy_from_the_valence_band_top_by_site_eV": {"Te1": 572.57, "Te2": 572.62}, "binding_energy_shift_by_site_eV": {"Te1": -0.05, "Te2": 0.0}, "initial_state_part_by_site_eV": {"Te1": -0.53, "Te2": -0.46}, "screening_part_by_site_eV": {"Te1": 0.49, "Te2": 0.45}, "counted_from": "the valence band's top", "reference_counted_from": "the Fermi level"}, "ground_state": {"method": "r²SCAN+rVV10", "program": "our DFT code", "energy_above_hull_meV_per_atom": 5, "magnetic_order": "none"}, "run_times": {"this_property": ["Our DFT code, r²SCAN DFPT permittivity and Born charges with their ground state (8 atoms, 128 k-points, 686-point k-mesh for the density and further k-points of its own for the field's response): 32 s on 16 vCPUs (AMD EPYC).", "pydefect, image-charge correction: 2 s on 4 vCPUs (AMD EPYC).", "Its runs, timed or not, include those on its reference."]}}